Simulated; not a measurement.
{"formula": "YCu5S4", "space_group": "Immm", "property": "spin–orbit splittings at the band edges", "method": {"name": "r²SCAN with spin–orbit coupling", "program": "dft", "known_error": "In our tests on 11 semiconductors with no atom heavier than tellurium, r²SCAN's split-off energies were typically 5% under the measured ones (in Carrier and Wei, arXiv:cond-mat/0403409), while its gaps are usually too narrow, and its spin splittings have had only one test against measurement (Sakano et al., arXiv:1205.3005)."}, "notes": ["The bands, and so the gap, were made self-consistent with spin–orbit coupling, with no atom moved.", "The crystal has an inversion, which with time reversal keeps every level twofold, so no band's spins are split.", "The remaining notes are on the crystal's structure and ground state.", "r²SCAN puts Cu's and Ag's filled d levels too high, so such a compound's gap is typically 0.6 to 1.1 eV too narrow, and can close."], "values": {"r²SCAN_gap_without_the_coupling_eV": 0.48, "r²SCAN_gap_with_the_coupling_eV": 0.46, "valence_top_at": "Γ", "conduction_bottom_at": "Γ", "valence_spin_splitting_meV": 0, "valence_spin_splitting_coefficient_α_eV_Å": 0, "conduction_spin_splitting_meV": 0, "conduction_spin_splitting_coefficient_α_eV_Å": 0}, "structure": {"cell": {"a": 3.81, "b": 6.932, "c": 12.438}, "sites": [["Y", "2a", 0, 0, 0], ["Cu", "2d", 0.5, 0, 0.5], ["Cu", "8l", 0, 0.2966, 0.3182], ["S", "4h", 0, 0.222, 0.5], ["S", "4i", 0, 0, 0.2241]], "relaxed_in": "r²SCAN", "starting_structure": "a calculated one from the Alexandria database"}, "ground_state": {"method": "r²SCAN", "program": "dft", "energy_above_hull_meV_per_atom": 95, "magnetic_order": "none"}, "notes_on_the_results": {"notes": ["Without the coupling, neither edge is a threefold level that lies clear of the other bands, so no split-off energy is given."]}, "run_times": {"this_property": ["r²SCAN+SOC single point with band energies (10 atoms, 96 k-points, with a search for the band edges over many further k-points): 21 s on 16 vCPUs (Intel Xeon)."]}}